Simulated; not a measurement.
{"material": "amorphous SiO₂/largely crystalline HfO₂ with an oxide layer of 75% Ho and 25% Ti", "family": "dipole layers between amorphous silica and largely crystalline hafnia", "design": {"dopant": "Ti", "codopant": "Ho", "share": 75}, "added_cations_1e14_per_cm2": {"Ho": 5.44, "Ti": 1.81}, "method": "Learned potentials made this structure. NEP89 quenched the two films, and PET-MAD relaxed them, and then, with every mass set to 25 u, melted the middle of the stack at 5000 K, held it at 3200 K for 4.5 ps, cooled it to 1400 K in 9 ps and then to 100 K, and relaxed it. r²SCAN in our DFT code at 500 eV (PAW, Γ point, dipole correction) then relaxed it for up to 12 steps, towards 0.12 eV/Å. Atoms tagged 0 stayed where the potentials put them, and those tagged 2 moved as one body. The undoped stacks' and crystalline oxides' values were calculated beforehand in our DFT code, with the same PAW files. A threshold shift is the vacuum step of a blank, which is the same stack with a layer of HfO₂, less this stack's. The learned potential is poor for open 4f shells, so it melted Y in place of Ho, and only the DFT relaxation tells the two apart. There Ho is trivalent, with its 4f electrons held in the core, so their levels are left out of the gap.", "check_against_measurements": "This method missed its check: for six elements, differences between mean shifts were 0.32 V off, where 0.25 was allowed and predicting no change gives 0.44. That supports a large change's direction, and not its size. The other quantities are unchecked. No measured shift was compared for Ho. Measured with Ti alone, in other stacks: about +0.25 V for 1 nm of its oxide (Maeng et al., Applied Physics Letters 96, 082905, 2010).", "limits": "There is no silicon channel, gate metal or fixed charge, and the layer was put at the interface by hand. The potentials have no explicit long-range electrostatics. PET-MAD's energies favour large dipoles more than r²SCAN's do, so it probably exaggerates differences between layers. The slab's free faces can set its gap. The melt's height is fixed by an assumed volume for each oxide, which the added thickness mostly repeats.", "note": "This is one small glass. Its step scatters from glass to glass by 0.6 to 1.2 V, depending on the layer, so only the mean of many is a prediction. A state's shares are as our DFT code divides it among the atoms, and another division would give other shares.", "caution": "Some of these results are doubtful; see the notes after them.", "zero_of_the_shifts": "The blank only adds HfO₂ to HfO₂, which should shift nothing, yet its vacuum step lies 0.26 ± 0.05 V from that of the stack with no layer, for an unknown cause. So the zero of these shifts is unsure by about that much, and those from the blank were mostly more negative than the measured ones. This layer's mean shift is negative from the blank and positive from the stack with no layer, so the calculation doesn't show which way it moves a threshold.", "threshold_shift_of_all_cells_V": {"mean": -0.199, "standard_error": 0.074, "cells": 127, "mean_from_the_stack_with_no_layer": 0.061}, "r2SCAN": {"vacuum_step_hafnia_less_silica_eV": -2.754, "slab_gap_eV": 3.005, "highest_filled_state_shares": {"O": 0.96, "Si": 0.03, "Hf": 0.0, "Ho": 0.01, "Ti": 0.0}, "lowest_empty_state_shares": {"O": 0.2, "Si": 0.01, "Hf": 0.02, "Ho": 0.01, "Ti": 0.76}, "threshold_shift_V": 0.369, "largest_force_left_eV_per_angstrom": 0.113, "dopants": {"Ho": {"effective_coordination_number": 4.77, "oxygen_bond_angstrom": 2.234, "share_of_its_oxygens_on_Si": 0.64, "share_of_its_oxygens_on_Hf": 0.44}, "Ti": {"effective_coordination_number": 4.74, "oxygen_bond_angstrom": 1.88, "share_of_its_oxygens_on_Si": 0.2, "share_of_its_oxygens_on_Hf": 0.8}}, "Si_O_Si_bridges": 39, "oxygens_on_one_Si": 18, "O_O_bonds": 0}, "structure_from_the_learned_potentials": {"cell_angstrom": [10.5, 10.5, 29.0], "elements": "O Si Si Si O O O Si O O O Si Si O Si O Si Si Si O Si O O Si O O O Si Si O O O O O Si O O Si O O Si O O O O Si O O Si O O O O Si O Si O O O Si Si O O Si O O O O O O O O Hf O O Hf O O O O Hf O O Hf Hf O Hf O O O Hf O Hf O O O O O Hf O Hf O O O Hf O O Hf O O Hf Hf O O Hf O O O O Hf Hf O O O O Hf O Hf O O Hf O O O Hf O O O Hf O Hf O O Hf O O Ho O O O O O Ti O O Ho Ho Ho O Ti Ho O O O Ho", "tags": "111000111110010001101110010110011100010110000011001010110000011100100001212122111212211222111112212121112212111121222211221111222212112222221121111111111111111111111", "positions_angstrom": [[2.646, 3.999, 12.23], [4.025, 3.897, 11.433], [6.422, 7.353, 9.071], [1.159, 3.825, 5.87], [6.919, 7.622, 5.885], [6.469, 1.469, 6.107], [10.498, 4.117, 9.791], [9.557, 3.575, 10.987], [0.729, 9.674, 16.27], [9.214, 9.0, 14.75], [3.107, 8.201, 10.522], [8.874, 3.632, 6.195], [10.361, 4.846, 8.37], [2.074, 5.248, 15.251], [3.841, 4.795, 5.673], [1.033, 4.197, 7.456], [7.846, 0.888, 6.784], [8.121, 1.265, 9.833], [4.144, 9.256, 9.924], [4.77, 3.497, 5.274], [9.361, 7.64, 13.798], [9.626, 0.717, 9.988], [2.459, 10.036, 17.95], [8.081, 8.376, 6.769], [1.217, 0.791, 8.106], [7.022, 6.307, 10.095], [1.856, 8.238, 7.287], [9.884, 2.114, 13.441], [0.452, 10.492, 9.347], [8.982, 2.022, 6.488], [10.392, 9.069, 8.739], [4.863, 5.302, 11.95], [5.757, 0.495, 13.089], [7.854, 7.645, 13.206], [2.26, 1.358, 7.004], [3.602, 4.779, 7.272], [3.718, 9.927, 8.497], [10.056, 10.286, 15.274], [2.317, 4.683, 5.081], [8.279, 2.847, 10.263], [4.292, 6.581, 12.885], [7.567, 8.204, 8.328], [1.594, 2.268, 5.855], [10.159, 4.002, 5.243], [4.715, 6.122, 5.352], [6.066, 3.047, 6.158], [2.708, 6.821, 12.914], [6.856, 0.802, 10.745], [0.318, 7.854, 7.763], [0.245, 6.421, 8.536], [1.344, 10.271, 10.646], [8.157, 9.908, 6.228], [5.203, 7.883, 12.754], [4.162, 3.597, 8.215], [9.185, 4.842, 11.914], [5.469, 0.983, 11.552], [7.372, 3.883, 5.633], [3.384, 2.216, 7.816], [7.768, 0.681, 8.37], [3.17, 9.232, 7.12], [5.41, 7.195, 6.362], [4.005, 3.921, 9.798], [5.561, 8.515, 9.794], [2.362, 10.22, 16.282], [5.585, 6.609, 7.877], [2.811, 0.039, 6.227], [4.302, 0.059, 10.943], [9.612, 7.793, 6.642], [8.996, 4.578, 7.518], [4.389, 8.449, 6.43], [5.712, 3.369, 7.729], [5.03, 2.579, 11.779], [4.239, 10.499, 23.49], [5.667, 8.446, 16.255], [5.711, 0.0, 22.105], [5.918, 8.627, 18.207], [2.946, 8.757, 23.862], [8.231, 6.999, 21.911], [6.654, 3.507, 18.324], [1.846, 1.716, 20.308], [8.03, 3.395, 19.705], [8.234, 3.5, 21.912], [4.504, 7.056, 18.145], [4.239, 3.5, 23.493], [6.823, 5.253, 22.397], [7.084, 6.967, 18.334], [8.771, 4.57, 15.482], [5.706, 7.001, 22.103], [0.14, 1.75, 23.913], [0.139, 8.751, 23.916], [8.154, 0.122, 19.772], [2.519, 1.235, 15.89], [0.729, 8.82, 18.484], [4.872, 3.082, 14.885], [1.774, 5.379, 20.232], [2.986, 0.001, 21.905], [5.387, 8.749, 23.918], [1.832, 8.666, 20.169], [9.491, 3.5, 23.494], [8.745, 1.846, 18.575], [1.572, 5.254, 22.391], [4.163, 1.836, 19.246], [1.969, 3.824, 18.096], [9.98, 7.236, 18.673], [1.576, 1.752, 22.39], [0.455, 7.003, 22.1], [4.271, 5.073, 19.676], [6.826, 1.75, 22.398], [6.939, 10.433, 18.137], [9.94, 9.961, 19.284], [6.547, 2.064, 14.214], [8.37, 6.798, 19.84], [5.711, 3.501, 22.106], [6.998, 5.27, 20.242], [1.575, 8.752, 22.389], [0.46, 0.002, 22.1], [0.138, 5.252, 23.916], [5.384, 5.251, 23.919], [9.891, 4.643, 17.038], [3.012, 3.389, 19.765], [9.489, 7.001, 23.493], [8.237, 10.494, 21.913], [7.075, 1.735, 20.413], [7.344, 8.719, 20.172], [4.469, 9.058, 19.642], [0.54, 5.335, 18.463], [2.984, 3.502, 21.909], [9.494, 10.498, 23.492], [8.197, 5.253, 23.867], [8.2, 1.752, 23.868], [3.24, 0.192, 19.778], [2.944, 5.256, 23.862], [7.001, 5.383, 16.321], [9.57, 6.231, 14.6], [6.824, 8.751, 22.396], [2.979, 7.01, 21.907], [0.458, 3.503, 22.101], [2.947, 1.753, 23.862], [4.236, 7.002, 23.491], [5.388, 1.75, 23.919], [3.209, 6.937, 19.726], [7.022, 4.332, 13.898], [8.197, 8.75, 23.869], [5.821, 5.292, 18.277], [6.613, 0.582, 15.548], [3.049, 9.031, 15.458], [6.299, 9.079, 14.3], [8.322, 1.77, 13.34], [4.723, 6.102, 14.436], [7.658, 2.84, 15.878], [0.144, 7.695, 12.83], [9.481, 4.941, 19.716], [5.697, 4.734, 15.2], [1.929, 6.958, 18.031], [10.194, 3.418, 14.394], [2.862, 3.383, 16.053], [3.419, 6.928, 16.136], [1.895, 8.859, 12.067], [9.179, 0.622, 16.294], [7.706, 1.361, 16.972], [1.103, 5.273, 13.311], [0.114, 0.716, 14.046], [4.478, 4.824, 16.766], [10.414, 2.554, 11.964], [7.243, 5.83, 12.077]]}, "structure_after_r2SCAN": {"cell_angstrom": [10.5, 10.5, 29.0], "elements": "O Si Si Si O O O Si O O O Si Si O Si O Si Si Si O Si O O Si O O O Si Si O O O O O Si O O Si O O Si O O O O Si O O Si O O O O Si O Si O O O Si Si O O Si O O O O O O O O Hf O O Hf O O O O Hf O O Hf Hf O Hf O O O Hf O Hf O O O O O Hf O Hf O O O Hf O O Hf O O Hf Hf O O Hf O O O O Hf Hf O O O O Hf O Hf O O Hf O O O Hf O O O Hf O Hf O O Hf O O Ho O O O O O Ti O O Ho Ho Ho O Ti Ho O O O Ho", "tags": "111000111110010001101110010110011100010110000011001010110000011100100001212122111212211222111112212121112212111121222211221111222212112222221121111111111111111111111", "positions_angstrom": [[2.734, 3.889, 12.251], [4.088, 3.786, 11.416], [6.443, 7.327, 9.062], [1.159, 3.825, 5.87], [6.919, 7.622, 5.885], [6.469, 1.469, 6.107], [10.512, 4.093, 9.774], [9.631, 3.492, 10.975], [0.925, 9.463, 16.1], [9.364, 8.834, 14.644], [3.112, 8.121, 10.465], [8.874, 3.632, 6.195], [10.361, 4.846, 8.37], [2.22, 5.075, 15.173], [3.841, 4.795, 5.673], [1.033, 4.197, 7.456], [7.846, 0.888, 6.784], [8.142, 1.225, 9.834], [4.147, 9.193, 9.89], [4.77, 3.497, 5.274], [9.492, 7.455, 13.72], [9.644, 0.687, 9.987], [2.659, 9.811, 17.788], [8.081, 8.376, 6.769], [1.217, 0.791, 8.106], [7.061, 6.269, 10.067], [1.856, 8.238, 7.287], [10.059, 1.927, 13.324], [0.474, 10.474, 9.346], [8.982, 2.022, 6.488], [10.392, 9.069, 8.739], [4.96, 5.173, 11.896], [5.838, 0.343, 13.044], [7.97, 7.427, 13.164], [2.26, 1.358, 7.004], [3.602, 4.779, 7.272], [3.718, 9.927, 8.497], [10.247, 10.106, 15.128], [2.317, 4.683, 5.081], [8.298, 2.8, 10.312], [4.393, 6.465, 12.808], [7.567, 8.204, 8.328], [1.594, 2.268, 5.855], [10.159, 4.002, 5.243], [4.715, 6.122, 5.352], [6.066, 3.047, 6.158], [2.815, 6.71, 12.863], [6.876, 0.724, 10.724], [0.318, 7.854, 7.763], [0.245, 6.421, 8.536], [1.355, 10.205, 10.651], [8.157, 9.908, 6.228], [5.315, 7.753, 12.673], [4.162, 3.597, 8.215], [9.285, 4.732, 11.953], [5.488, 0.864, 11.527], [7.372, 3.883, 5.633], [3.384, 2.216, 7.816], [7.768, 0.681, 8.37], [3.17, 9.232, 7.12], [5.41, 7.195, 6.362], [4.013, 3.88, 9.8], [5.574, 8.475, 9.798], [2.556, 10.008, 16.124], [5.585, 6.609, 7.877], [2.811, 0.039, 6.227], [4.294, -0.047, 10.964], [9.612, 7.793, 6.642], [8.996, 4.578, 7.518], [4.389, 8.449, 6.43], [5.712, 3.369, 7.729], [5.06, 2.456, 11.746], [4.483, 10.245, 23.325], [5.868, 8.242, 16.114], [5.956, -0.254, 21.94], [6.155, 8.386, 18.046], [3.191, 8.503, 23.697], [8.476, 6.745, 21.746], [6.868, 3.259, 18.166], [2.07, 1.475, 20.15], [8.255, 3.142, 19.534], [8.479, 3.246, 21.747], [4.727, 6.825, 18.013], [4.483, 3.246, 23.328], [7.068, 4.999, 22.232], [7.321, 6.722, 18.155], [8.937, 4.364, 15.342], [5.951, 6.747, 21.938], [0.384, 1.496, 23.748], [0.384, 8.497, 23.75], [8.392, -0.121, 19.603], [2.706, 1.022, 15.721], [0.951, 8.567, 18.316], [5.028, 2.875, 14.793], [1.985, 5.117, 20.071], [3.23, -0.253, 21.739], [5.631, 8.495, 23.753], [2.064, 8.425, 20.0], [9.735, 3.246, 23.328], [8.99, 1.601, 18.451], [1.817, 5.0, 22.226], [4.37, 1.586, 19.056], [2.163, 3.569, 17.919], [10.207, 6.985, 18.528], [1.821, 1.498, 22.225], [0.699, 6.749, 21.935], [4.478, 4.811, 19.511], [7.071, 1.496, 22.233], [7.203, 10.167, 17.977], [10.178, 9.707, 19.121], [6.723, 1.884, 14.111], [8.586, 6.552, 19.67], [5.955, 3.247, 21.941], [7.214, 5.032, 20.076], [1.82, 8.498, 22.224], [0.704, -0.252, 21.934], [0.382, 4.998, 23.751], [5.629, 4.997, 23.754], [10.012, 4.418, 16.924], [3.225, 3.127, 19.585], [9.733, 6.747, 23.328], [8.481, 10.24, 21.747], [7.294, 1.484, 20.249], [7.581, 8.462, 20.021], [4.719, 8.861, 19.476], [0.742, 5.081, 18.296], [3.228, 3.248, 21.744], [9.738, 10.244, 23.327], [8.442, 4.999, 23.701], [8.444, 1.498, 23.702], [3.459, -0.06, 19.604], [3.188, 5.002, 23.697], [7.14, 5.147, 16.177], [9.744, 6.073, 14.556], [7.069, 8.497, 22.231], [3.224, 6.756, 21.742], [0.703, 3.249, 21.935], [3.192, 1.499, 23.696], [4.48, 6.748, 23.326], [5.632, 1.496, 23.754], [3.418, 6.662, 19.563], [7.139, 4.11, 13.772], [8.442, 8.496, 23.704], [6.036, 5.048, 18.103], [6.827, 0.374, 15.438], [3.247, 8.802, 15.331], [6.449, 8.902, 14.165], [8.495, 1.566, 13.245], [4.853, 5.945, 14.336], [7.847, 2.634, 15.752], [0.265, 7.524, 12.742], [9.705, 4.69, 19.575], [5.816, 4.545, 15.053], [2.148, 6.699, 17.881], [10.365, 3.207, 14.311], [3.027, 3.181, 15.876], [3.58, 6.71, 16.029], [1.953, 8.778, 12.02], [9.422, 0.492, 16.144], [7.904, 1.15, 16.821], [1.232, 5.175, 13.246], [0.305, 0.512, 13.878], [4.623, 4.609, 16.64], [10.547, 2.45, 11.864], [7.331, 5.675, 11.994]]}, "notes_on_the_results": {"known_limit": "Where our DFT code holds a lanthanide's 4f shell in the core, it uses pslibrary's PAW files with an added f projector. That projector was set by agreement with VASP, so a repeat in VASP isn't wholly independent. "}, "run_times": ["melt and quench of 2 cells with the learned potential PET-MAD, 64 runs (165 atoms): 2,099 to 6,058 s each on 4 vCPUs (AMD EPYC, Intel Xeon).", "r²SCAN relaxation in our DFT code, 128 runs (165 atoms): 140 to 911 s each on 16 vCPUs (AMD EPYC, Intel Xeon).", "HSE06 single point in our DFT code, 4 runs (165 atoms): 481 to 736 s each on 16 vCPUs (AMD EPYC)."]}